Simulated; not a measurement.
{"formula": "Rb5NaO2Se", "space_group": "P4/mmm", "property": "refractive index and optical absorption", "method": {"name": "r²SCAN+rVV10 by independent particles, moved to HSE06's gap, without excitons, local fields, phonons or spin–orbit coupling", "program": "dft", "known_error": "In our tests on 54 crystals with direct gaps over 1.2 eV, it missed the refractive index measured below the gap by 3% on average, while Abbe numbers were about a quarter too high, and absorption near the edge was often only half the measured."}, "notes": ["The onsets share the error of HSE06's gap. In our tests on 150 semiconductors to which it gave 1 to 4 eV, HSE06 missed the measured gap by 0.3 eV on average, and was up to about 1 eV too narrow in ionic ones."], "caution": "Some of these results are doubtful; see the notes after them.", "structure": {"cell": {"a": 5.412, "c": 10.168}, "sites": [["Rb", "1a", 0, 0, 0], ["Rb", "4i", 0, 0.5, 0.2294], ["Na", "1b", 0, 0, 0.5], ["O", "2g", 0, 0, 0.2877], ["Se", "1c", 0.5, 0.5, 0]], "relaxed_in": "r²SCAN+rVV10", "starting_structure": "a calculated one from the Alexandria database"}, "values": {"refractive_index_at_long_wavelengths": 1.77, "electronic_permittivity": 3.15, "refractive_index_at_589_nm": 1.99, "refractive_index_at_589_nm_by_polarisation": {"across c": 1.94, "along c": 2.08}, "birefringence_at_long_wavelengths": 0.0, "birefringence_at_589_nm": 0.141, "abbe_number": null, "onset_of_direct_absorption_at_1_per_μm_eV": 1.8, "onset_above_band_gap_eV": 0.07, "onset_of_direct_absorption_at_10_per_μm_eV": 3.26, "direct_absorption_at_589_nm_per_μm": 4.8, "efficiency_of_an_ideal_solar_cell_0.5_μm_thick_by_direct_absorption_percent": 25.6}, "ground_state": {"method": "r²SCAN+rVV10", "program": "dft", "energy_above_hull_meV_per_atom": 59, "magnetic_order": "none"}, "notes_on_the_results": {"notes": ["Every transition is moved up by 0.94 eV, which makes the least direct gap 1.74 eV, as in HSE06. That is also its band gap, to within 0.02 eV.", "The transition across r²SCAN+rVV10's least direct gap, at Γ, is forbidden or nearly so: its Kane energy 2|p|²/m is under 0.01 eV. No transition at that point up to 3.0 eV higher has a mean Kane energy of 1 eV.", "Some polarisation reaches 1 per μm at 1.79 eV, and at 1.99 eV all of them do, a spread of 0.20 eV. By axis, it is first reached at 1.79 eV across c and 1.99 eV along c.", "Up to 9 eV, the mean ε₂, smoothed by 0.1 eV, has 5 peaks, of which the lowest in energy and the most prominent are 1.2 at 2.3 eV, 1.5 at 3.5 eV, 3.3 at 6.4 eV and 2.9 at 7.1 eV.", "Light of 589 nm lies above the direct gap, so the index there is the real part of a complex one, which we haven't tested and which can change fast with the wavelength. The mean index doesn't rise from 656 nm to 486, where it is 2.00 and 1.80, so it has no Abbe number.", "Sunlight (AM1.5G) offers 21.6 mA/cm² above the band gap of 1.73 eV, of which a film 500 nm thick on a mirror, with no reflection at its front, absorbs 19.5. With only the radiative loss of a perfect absorber with that gap, a film's efficiency would be 25.6%. That is as uncertain as the absorption near the edge.", "The shift exceeds the gap that it corrects, so the strength of the absorption near the edge is uncertain.", "The remaining notes are on the crystal's structure and ground state.", "At its size, the gap in r²SCAN+rVV10 is typically 20 to 40% too narrow, by our tests, and can be under half the real one."]}, "run_times": {"this_property": ["HSE06 single point with band energies (9 atoms, 75 k-points, bands at 4 k-points): 16 s on 16 vCPUs (Intel Xeon).", "r²SCAN+rVV10 single point with independent-particle optics (9 atoms, 128 k-points, 93 bands, k·p interpolation between the k-points): 28 s on 4 vCPUs (AMD EPYC).", "r²SCAN+rVV10 single point with independent-particle optics (9 atoms, 128 k-points, 1 k-point for the optics, 16 empty bands): 28 s on 4 vCPUs (Intel Xeon).", "Together these used 8.0 vCPU-minutes."]}}